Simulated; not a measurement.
{"formula": "Cs2RbNpCl6", "space_group": "P2_1/c", "property": "orbital make-up of the electronic states", "method": {"name": "r²SCAN+U (U = 1 eV on Np), with Löwdin's projections of the states", "program": "dft", "known_error": "We haven't tested it with a U on an f shell, and without a U another choice of orbitals often changes a share by 10 to 60% of itself, and typically moves a centre by 0.1 eV, or by 0.3 for an early metal's d and 0.7 for a metal's p."}, "notes": ["The DFT code projects the states on free atoms' orbitals, made orthogonal by Löwdin's method, and our own script averages over energy, so counts and shares are approximate.", "A shell's centre is the mean energy of the middle 80% of its filled states, over all its element's atoms, and its marks are the means around their 10% and 90% points. Its count includes its share of the bonds, so a formally empty shell has one too.", "Energies are from the valence-band top, and states are counted down to −12 eV, or −17 for Cs 5p, Rb 4p, Np 6d and Cl 3p. A shell may have gaps between its marks, so its centre is a mean and needn't be a level. Weight in a distant band can pull a mark far out, and the centre too.", "The U lowers the filled states of the shell that it acts on and raises the empty ones, so these figures depend on its size.", "In reality the 5f states of Np are much changed by spin–orbit coupling and by correlation, which are left out, so their figures are only a rough guide.", "The shares of the highest filled and the lowest empty state are means over any states that are degenerate with them. Those within 0.3 eV can differ, since a flatter band nearby can outweigh that state.", "The rest of the states lies in shells that aren't named, such as most elements' outer s, or in no orbital, as between the atoms. Most metals' empty p shells aren't projected on, so their neighbours' counts and shares take in part of that weight.", "The empty d shell of Cs isn't projected on, so the other atoms' shares take in part of that weight.", "The d shell of Np is wide enough to take in part of the neighbours' states, so its weight in the filled states can be too high.", "These states are calculated without spin–orbit coupling, which would split Cs 5p and Rb 4p.", "The remaining notes are on the crystal's structure and ground state.", "The ground state's moments on neptunium are the spins alone, without the orbital moments that spin–orbit coupling brings. The real moments on neptunium, and their order, may be quite different, or they may vanish.", "With spin–orbit coupling a gap in r²SCAN+U is usually too narrow, so it needn't be nearer the real one than the gap without.", "r²SCAN+U can choose the wrong magnetic order, or give one to a crystal that really has none."], "caution": "The crystal's structure or ground state is in some doubt; see the notes after the results.", "structure": {"cell": {"a": 7.93, "b": 8.419, "c": 13.891, "beta": 124.56}, "sites": [["Cs", "4e", 0.2294, 0.0652, 0.7513], ["Rb", "2a", 0, 0, 0], ["Np", "2d", 0.5, 0, 0.5], ["Cl", "4e", 0.1727, 0.1831, 0.4524], ["Cl", "4e", 0.2739, 0.7248, 0.4493], ["Cl", "4e", 0.3651, 0.0353, 0.27]], "relaxed_in": "r²SCAN+U (U = 1 eV on Np)", "starting_structure": "a calculated one from the Alexandria database"}, "values": {"filled_shells": {"Cs 5p": {"electrons_per_atom": 6.0, "centre_eV": -8.16, "lower_mark_eV": -8.2, "upper_mark_eV": -8.1}, "Rb 4p": {"electrons_per_atom": 6.0, "centre_eV": -10.57, "lower_mark_eV": -10.6, "upper_mark_eV": -10.6}, "Np 6d": {"electrons_per_atom": 1.7, "centre_eV": null, "lower_mark_eV": null, "upper_mark_eV": -3.3}, "Np 5f": {"electrons_per_atom": 4.2, "centre_eV": -0.26, "lower_mark_eV": -2.0, "upper_mark_eV": 0.0}, "Cl 3p": {"electrons_per_atom": 5.6, "centre_eV": -3.05, "lower_mark_eV": -3.8, "upper_mark_eV": -2.5}}, "shares_within_0.3_eV_of_the_valence_band_top_percent": {"Np 5f": 92, "Cl 3p": 8, "the rest": 1}, "shares_within_0.3_eV_of_the_conduction_band_bottom_percent": {"Np 5f": 95, "Cl 3p": 3, "the rest": 2}, "shares_of_the_highest_filled_state_percent": {"Np 5f": 89, "Cl 3p": 10, "the rest": 1}, "shares_of_the_lowest_empty_state_percent": {"Np 5f": 97, "Cl 3p": 1, "the rest": 2}, "other_spins_edge_below_the_valence_band_top_eV": 2.44, "other_spins_edge_above_the_conduction_band_bottom_eV": 0.71, "top_and_bottom_have_opposite_spins": false}, "ground_state": {"method": "r²SCAN+U", "program": "dft", "energy_above_hull_meV_per_atom": 9, "magnetic_order": "ferromagnetic", "kind_of_order_is_decided_in_this_method": false}, "notes_on_the_results": {"notes": ["Part of Np 6d lies far down, among the s bands, which pull its lower mark down to −15.3 eV, and can pull its centre too, which comes out at −5.66 eV, so neither is given as a value.", "The highest energy at which Cs 5p holds most of the states is −8.10 eV, and the next band begins 3.80 eV above that. The highest energy at which Rb 4p holds most of the states is −10.55 eV, and the next band begins 2.30 eV above that.", "The remaining notes are on the crystal's structure and ground state.", "The magnetic order is undecided, since the lowest states are too close to rank with confidence. The spins lie 7.9 Å or more apart and hardly couple, so they would be paramagnetic at all but the lowest temperatures.", "The electrons with a U may settle in several states, and this is the lowest that a search found in this cell."]}, "run_times": {"this_property": ["r²SCAN+U single point with density of states (20 atoms, 36 k-points, 245-point k-mesh for the density of states, spin-polarised): 4.5 min on 16 vCPUs (Intel Xeon)."]}}